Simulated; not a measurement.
{"formula": "Ti2Ni2AlBi", "space_group": "I-42d", "property": "point defect", "of": {"defect": "O on Bi's site"}, "method": {"name": "r²SCAN supercell at one k-point, searched from several starting structures in PBEsol, corrected for its size, and set against HSE06's band edges", "program": "VASP 6.6.1, with our DFT code for the band edges and the permittivity, and pydefect 0.10.1 for the correction"}, "notes": ["O₂ is taken as no richer than at 1000 K and 1 bar, and all else is at 0 K.", "The remaining notes are on the crystal's structure and ground state.", "Without spin–orbit coupling, the gap in r²SCAN of a compound of Pb, Bi or Po can be far wider than the real one, as it is in PbTe and Bi₂Te₃."], "caution": "Some of these results are doubtful; see the notes after them.", "values": {"host_band_gap_eV": 0.66, "stable_charges": [1, 0, -1, -2], "transition_levels": [{"charges": "+1/0", "above_valence_band_eV": 0.43, "below_conduction_band_eV": 0.23}, {"charges": "0/-1", "above_valence_band_eV": 0.56, "below_conduction_band_eV": 0.1}, {"charges": "-1/-2", "above_valence_band_eV": 0.63, "below_conduction_band_eV": 0.03}], "formation_energy_with_fermi_level_at_valence_band_top_eV": {"+1": 4.98, "0": 5.41, "-1": 5.98, "-2": 6.61, "-3": 7.31}, "formation_energy_with_fermi_level_in_mid_gap_eV": 5.31, "growth_for_these_energies": {"favours_the_defect": "most", "chemical_potentials_from_elements_at_0_K_eV": {"O": -5.18, "Bi": -0.05}, "in_equilibrium_with": ["the phases into which the crystal would decompose, in its place", "solid Ti₅Bi₄ from Alexandria", "solid Ti₈Bi₉ from the Materials Project", "solid TiO from the Materials Project"]}, "unpaired_electrons": {"+1": 0, "0": 1, "-1": 0, "-2": 1}, "capture_of_a_carrier": {"charge_before": 0, "captures": "hole", "zero_phonon_line_eV": 0.43, "relaxation_energy_eV": 0.09, "mean_phonon_energy_meV": null, "huang_rhys_factor": null, "classical_barrier_to_nonradiative_capture_eV": null, "emission_peak_if_radiative_eV": 0.35, "emission_width_at_300_K_eV": 0.16}}, "structure": {"cell": {"a": 5.872, "c": 11.739}, "sites": [["Ti", "8c", 0, 0, 0.2409], ["Ni", "8d", 0.2318, 0.25, 0.125], ["Al", "4a", 0, 0, 0], ["Bi", "4b", 0, 0, 0.5]], "relaxed_in": "r²SCAN", "starting_structure": "a calculated one from the Open Quantum Materials Database"}, "ground_state": {"method": "r²SCAN", "program": "our DFT code", "energy_above_hull_meV_per_atom": 49, "magnetic_order": "none"}, "notes_on_the_results": {"notes": ["Charges from +1 to −3 were calculated, in a supercell of 60 atoms whose images lie 11.0 Å apart. There, at one mean-value k-point, away from Γ, VASP relaxed 25 defect structures with PBEsol, and then, with r²SCAN, the best at each charge that the defect held. A relaxation stops, often at its first step in the second functional, once it is predicted to gain under 4 meV more in the first or 8 meV in the second, and that gain is counted. One that runs out of steps may have up to 50 meV left. The size correction (after Kumagai and Oba) uses a static permittivity of 30.", "Aligned by the mean electrostatic potential, HSE06's valence-band top lies 0.15 eV below r²SCAN's, and its conduction-band bottom 0.07 eV below r²SCAN's, whose gap is 0.57 eV with the supercell's settings. These values leave out spin–orbit coupling, which hardly changes the ground state's gap. Unless it is said below, a deep level stays put while those edges move, so its depth changes by that edge's shift.", "At a charge of −1 the electron has a wide orbital made of the band's own states, so that electron's energy is counted from the conduction-band bottom, and moves with it from r²SCAN to HSE06.", "At a charge of +1, it has 1 Ni at 1.84 Å, 2 Ti at 1.93 to 1.97 Å and 1 Al at 2.06 Å, where Bi had 4 Ni at 2.61 Å and 6 Ti at 2.94 to 3.04 Å (of which 4 Ti are now 3.59 to 4.87 Å away and 3 Ni are now 3.30 to 4.43 Å away), and lies 2.2 Å off the site. At a charge of 0, with one unpaired electron and 39% of the atoms' spin on two Ti, it has 1 Ni at 1.84 Å, 2 Ti at 1.93 to 1.97 Å and 1 Al at 2.08 Å, where Bi had 4 Ni at 2.61 Å and 6 Ti at 2.94 to 3.04 Å (of which 4 Ti are now 3.46 to 4.82 Å away and 3 Ni are now 3.30 to 4.39 Å away), and lies 2.1 Å off the site. At a charge of −1, it has 1 Ni at 1.85 Å, 2 Ti at 1.94 to 1.98 Å and 1 Al at 2.08 Å, where Bi had 4 Ni at 2.61 Å and 6 Ti at 2.94 to 3.04 Å (of which 4 Ti are now 3.34 to 4.79 Å away and 3 Ni are now 3.31 to 4.38 Å away), and lies 2.1 Å off the site. At a charge of −2, with one unpaired electron and 76% of the atoms' spin on six Ti, it has 3 Ti at 1.90 to 2.09 Å and 1 Ni at 2.01 Å, where Bi had 4 Ni at 2.61 Å and 6 Ti at 2.94 to 3.04 Å (of which 3 Ti are now 3.47 to 4.19 Å away and 3 Ni are now 2.90 to 3.87 Å away), and lies 1.4 Å off the site, and one Ti atom has moved 1.0 Å towards the defect's site.", "These energies put the crystal 49 meV per atom above its competing phases of other formulas, so it is taken as level with them, which narrows the chemical potentials' range or fixes them.", "At a charge of 0 the defect can capture a hole from the valence-band top, which frees 0.43 eV. The atoms then move, by 1.5 amu^½ Å in mass-weighted distance, and give 0.09 eV to phonons, so the emission peaks at 0.35 eV. They relax too little within the cell for the phonons' energy to be told from noise, but by a classical estimate the band is 0.16 eV wide at half its height at 300 K. As it came, that energy is 25 meV, for a Huang–Rhys factor of 3.5, which is only for information. The two states' parabolas cross 0.35 eV up, which is the classical barrier to capture without light. Any error in HSE06's gap passes into these energies. With so little relaxation the barrier can't be told from noise either. In our tests in GaN, this method's emission peaks were 0.15 to 0.9 eV too low.", "This method has missed carriers that trap themselves on low-spin Co in its oxides, so it may miss one on Ni here, and a level near a band edge may in truth be deeper. That near the conduction-band bottom, and at so high a charge, (−1/−2) may not lie in the gap at all, given the error of the correction for the cell's size.", "At a charge of −3, where it isn't stable, the last carriers may be the band's own, which only so small a cell holds near the defect. The charges 0 and −1 are stable by 0.07 eV at most, which is within this method's error, so they may not all be stable. At a charge of +1, 0 and −1 it has moved so far that it is really an interstitial beside a vacancy. Only the nearest neighbours are listed, so longer bonds may be left out."], "on_the_method": {"known_error": "Twenty donors' levels were 0.15 eV from measured ones on average, but the seven deeper than 0.1 eV were 0.4 off and the worst 1.4; formation energies were 0.5 eV off for Schottky and Frenkel pairs, nearly all in halides, and a like calculation of neutral oxygen vacancies was 0.8 eV off."}}, "run_times": {"this_property": ["Our DFT code, r²SCAN single point (12 atoms, 75 k-points): 6 s on 4 vCPUs (AMD EPYC).", "Our DFT code, HSE06 single point with band energies (12 atoms, 75 k-points, bands at 3 k-points): 64 s on 16 vCPUs (AMD EPYC).", "Our DFT code, r²SCAN single point with band energies (12 atoms, 5×5×5 k-mesh, bands at 4 k-points): 17 s on 4 vCPUs (Intel Xeon).", "Our DFT code, r²SCAN DFPT Γ-point phonons, permittivity and Born charges with their ground state (12 atoms, 200 k-points, further k-points of its own for the field's response): 92 s on 16 vCPUs (AMD EPYC).", "pydefect, finite-size charge corrections, 30 runs: 2 to 5 s each on 4 vCPUs, summing to 1.7 min.", "Its runs, timed or not, include those on the perfect crystal, and any on an element, but not those behind its hull of competing phases."]}}